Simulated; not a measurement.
{"property": "core-level binding energies and their shifts (XPS)", "surface": "amorphous Si₃N₄ with 4.3 NH₂ and 4.3 NH per nm²", "species": "SiHMe3 (trimethylsilane), after a reaction on the surface. It is split into C3H9Si (bonded to the surface's N) and H (bonded to the surface's Si). Within the adsorbate 1 Si–H bond opened. Within the slab 1 Si–N bond opened.", "structure_from": "r²SCAN+rVV10 in our DFT code relaxed it, after a search with a learned potential. That search was for the whole adsorbate and met this product on the way, so other products may lie lower, and the barrier to it wasn't calculated. In that functional it lies at -0.71 eV from the clean slab and the free adsorbate.", "series": ["Core levels of the products of the adsorption of trimethylsilyl compounds, Me3SiX, on amorphous Si₃N₄ with 4.3 NH₂ and 4.3 NH per nm², changing the group X", "Core levels of the products of the adsorption of the methylsilanes on amorphous Si₃N₄ with 4.3 NH₂ and 4.3 NH per nm², changing the number of methyl groups"], "slab": "The slab was cut from a glass that learned NEP potentials quenched from the melt, and that r²SCAN+rVV10 relaxed to zero stress. Its lower part is held, and the cut bonds there are capped with H. The learned PET-MAD-S 1.6 annealed both the glass and the slab's top, and r²SCAN+rVV10 then chose among several forms. Here its cell has 32 Si, 46 N, 38 H and 3 C in all, on 1.16 nm², which makes 0.86 of the added species per nm². This is one patch of 1.2 nm² of one glass, whose sites differ from each other and from other patches'. Its top has tetrahedra that share an edge, which may be unusually reactive. The clean face is metastable, as a rearranged form of a slab of 105 atoms lies about 2.9 eV lower in r²SCAN+rVV10.", "definition": "A binding energy is the energy that takes one electron out of that atom's core shell, with the other electrons relaxed and the nuclei held, as in the main line of an X-ray photoelectron spectrum (XPS). It counts from the clean face's vacuum level, with the substrate's own lines held where they are on the clean face, as spectra are aligned in practice. A measured spectrum counts from the sample's Fermi level, and so lies several eV lower, so it's the distances between the lines here, the substrate's included, that compare with one. A shift is this line less the other, so that a positive one is a higher binding energy. Its initial-state part is the change in the depth of the shell's Kohn–Sham level without a hole, and its final-state part is the rest, which is negative where the hole is better screened. Satellites, multiplets and vibrations are left out.", "method": "Plane-wave PAW DFT in VASP 6.6.1, in r²SCAN, HSE06 and PBEsol, all on that one structure, with a cutoff of 450 eV, real-space projectors, Gaussian smearing of 0.05 eV, the Γ point, and the Coulomb kernel cut off across the vacuum. The PAW files are Si_GW, N_GW, H and C. Each energy is the difference of two self-consistent total energies, with and without the hole (ΔSCF). The hole is spherical and has no spin, and the rest of the core is frozen. The runs have no spin. The electron leaves the slab. Our own classical correction turns the thin slab, with a hole in every cell, into a thick solid with one hole. It treats the hole as a charge in a layered dielectric (after Komsa and Pasquarello, Phys. Rev. Lett. 110, 095505, 2013), whose permittivity is the slab's own answer to a field in r²SCAN. With a hole the bands' fillings are held, with few or no empty bands, so VASP's warnings of too few bands and of their order are expected. The energy is minimised until a step gains under 3 meV, or for at most 16 steps (twice, if those still gain over 30), in PBEsol from the ground state's orbitals, and then in each other functional from the last one's. That aims at the state which grows out of the ground state, though where the hole pulls an empty level down, electrons can drift into it. Charges are Bader's, from critic2, and count the hole's own. They're only a rough guide to a shift, since a hole makes its atom's basin swell, and the border between two atoms of one element moves easily. So a species' gain of Bader electrons overstates what the hole draws from the slab, most of all where its atom is bonded to the surface. A bond here is a distance within about 0.4 Å of the sum of two covalent radii. For H that is 0.3 Å, so a line's fragment may be named without an H that bridges to the surface.", "scale": "The calculation gives only differences, so each functional is made to match one measured line of each element, which no shift depends on: Si 2p3/2 at 107.1 eV in SiH4 gas (our estimate from the 107.3 eV that Ozaki et al., 2016 give for Si 2p, which we take for the doublet's centre); C 1s at 290.84 eV in CH4 gas (as given by Wang and Chong, 2025); N 1s at 405.52 eV in NH3 gas (as given by Jana and Herbert, 2023).", "known_errors": "Our lab check was on OH, water and small molecules on oxides, half of them on TiO₂. r²SCAN missed 14 measured shifts between two lines of one element in one sample by 0.30 eV on average, or 11% of their mean size (HSE06 by 0.31 eV and PBEsol by 0.29 eV), and by 1.1 at most, and had the right sign in 14 of the 14 of 0.2 eV or more. It missed 4 distances between lines of unlike elements by 0.34 eV on average, or 0.16% (HSE06 by 0.26 eV and PBEsol by 0.53 eV), and by 0.5 at most. That met our own marks. It had no case like this one, with such a species on this sort of substrate, so these values' errors may be larger. On the molecules by which we chose the PAW files, r²SCAN's shifts differed on average from those of all-electron PySCF, whose whole core relaxes, by 0.18 eV for Si (7%; 6 molecules; 0.11 eV in the final-state part alone), 0.05 eV for C (1%; 10 molecules; 0.03 eV in the final-state part alone) and 0.04 eV for N (1%; 8 molecules; 0.02 eV in the final-state part alone). In tests on a few insulators and semiconductors, a line moved by 0.03 eV on average and 0.16 at most with the holes twice as far apart, at the same coverage (21 holes, in PBEsol); by 0.03 eV on average and 0.10 at most with a thicker slab (9 holes, in PBEsol); by 0.01 eV on average and 0.08 at most with a finer k-mesh (15 holes, in PBEsol); by 0.03 eV on average and 0.13 at most with a cutoff of 600 eV and exact projectors (9 holes, in r²SCAN). Between our thin slabs of one compound, the distance of the substrate's own lines from each other varies by up to about 0.4 eV (0.7 in SrTiO₃). No shift of a surface species from a free molecule was checked against measurements, and such a one also has the error of the face's vacuum level. The lines are for this coverage, and include the field of the species in the other cells. In three PBEsol tests outside metals, a quarter of the coverage moved a line by 0.14 to 0.37 eV, or 14 to 27% of the species' change to the vacuum level. A line also depends on its structure: bonds 0.02 Å shorter moved one molecule's Hf 4f by 0.22 eV.", "substrate": {"about": "Its own lines are of a hole on one atom near the clean slab's middle, which is only 5 Å under its outermost atoms, moved by their initial-state shifts to the mean of that element's atoms there.", "binding_energy_eV": {"Si 2p3/2": {"r²SCAN": 105.23, "HSE06": 105.27, "PBEsol": 105.11}, "N 1s": {"r²SCAN": 401.02, "HSE06": 401.07, "PBEsol": 401.17}}, "standard_deviation_of_those_atoms'_levels_in_r²SCAN_eV": {"Si": 0.29, "N": 0.36}, "electronic_permittivity_in_the_slab's_middle_in_r²SCAN": 4.1, "change_of_the_vacuum_level_from_the_clean_face's_in_r²SCAN_eV": 0.16}, "lines": [{"line": "Si 2p3/2", "atom": "Si1", "which_is": "Si in C3H9Si, bonded to 3 C, and to N of the surface", "atoms_like_it_with_itself": 1, "bond_lengths_ang": {"C": [1.87, 1.87, 1.89], "surface N": [1.73]}, "height_over_the_clean_face's_outermost_heavy_atom_ang": 1.3, "binding_energy_eV": {"r²SCAN": 104.72, "HSE06": 104.74, "PBEsol": 104.7}, "shifts": [{"from": "the substrate's own line", "eV": {"r²SCAN": -0.52, "HSE06": -0.53, "PBEsol": -0.41}, "initial-state_part_in_r²SCAN_eV": -0.96, "final-state_part_in_r²SCAN_eV": 0.44}, {"from": "free SiHMe3's Si bonded to H and 3 C", "eV": {"r²SCAN": -1.25, "HSE06": -1.24, "PBEsol": -1.3}, "initial-state_part_in_r²SCAN_eV": -0.17, "final-state_part_in_r²SCAN_eV": -1.08}], "in_r²SCAN": {"bader_charge_without_and_with_the_hole_e": [2.87, 2.13], "species'_gain_of_bader_electrons_with_the_hole": 0.3, "correction_for_the_hole's_images_already_included_eV": 2.82}}, {"line": "C 1s", "atom": "C2", "which_is": "C in C3H9Si, bonded to 3 H and Si", "atoms_like_it_with_itself": 3, "bond_lengths_ang": {"H": [1.09, 1.09, 1.09], "Si": [1.87]}, "height_over_the_clean_face's_outermost_heavy_atom_ang": 2.4, "binding_energy_eV": {"r²SCAN": 288.61, "HSE06": 288.64, "PBEsol": 288.65}, "shifts": [{"from": "free SiHMe3's C bonded to 3 H and Si", "eV": {"r²SCAN": -1.31, "HSE06": -1.3, "PBEsol": -1.33}, "initial-state_part_in_r²SCAN_eV": -0.4, "final-state_part_in_r²SCAN_eV": -0.91}], "in_r²SCAN": {"bader_charge_without_and_with_the_hole_e": [-0.7, -1.41], "species'_gain_of_bader_electrons_with_the_hole": 0.09, "range_of_the_like_atoms'_initial-state_shifts_from_this_one_eV": [-0.13, 0.06], "correction_for_the_hole's_images_already_included_eV": 2.98}}, {"line": "N 1s", "atom": "N3", "which_is": "surface N bonded to H and Si, and to Si of the species", "atoms_like_it_with_itself": 1, "bond_lengths_ang": {"H": [1.01], "Si": [1.71], "species Si": [1.73]}, "height_over_the_clean_face's_outermost_heavy_atom_ang": -0.3, "binding_energy_eV": {"r²SCAN": 401.45, "HSE06": 401.48, "PBEsol": 401.54}, "shifts": [{"from": "the substrate's own line", "eV": {"r²SCAN": 0.43, "HSE06": 0.4, "PBEsol": 0.37}, "initial-state_part_in_r²SCAN_eV": 0.04, "final-state_part_in_r²SCAN_eV": 0.39}], "in_r²SCAN": {"bader_charge_without_and_with_the_hole_e": [-2.0, -1.59], "correction_for_the_hole's_images_already_included_eV": 2.58}}, {"line": "Si 2p3/2", "atom": "Si4", "which_is": "surface Si bonded to H and 3 N", "atoms_like_it_with_itself": 1, "bond_lengths_ang": {"H": [1.48], "N": [1.71, 1.72, 1.73]}, "height_over_the_clean_face's_outermost_heavy_atom_ang": -2.2, "binding_energy_eV": {"r²SCAN": 104.69, "HSE06": 104.73, "PBEsol": 104.6}, "shifts": [{"from": "the substrate's own line", "eV": {"r²SCAN": -0.54, "HSE06": -0.54, "PBEsol": -0.51}, "initial-state_part_in_r²SCAN_eV": -0.61, "final-state_part_in_r²SCAN_eV": 0.07}], "in_r²SCAN": {"bader_charge_without_and_with_the_hole_e": [2.98, 2.76], "correction_for_the_hole's_images_already_included_eV": 2.32}}], "agreement_of_the_functionals": {"shifts_whose_sign_they_agree_on": 5, "shifts_whose_sign_they_disagree_on": 0, "their_mean_span": "0.06 eV, or 7% of the shifts' mean size"}, "clean_face's_top_atoms'_binding_energies_in_r²SCAN_eV": ["N bonded to 2 H and Si, 1.0 Å deep: 402.50", "Si bonded to 4 N, 2.6 Å deep: 105.38", "N bonded to H and 2 Si, 2.2 Å deep: 401.38", "N bonded to 3 Si, 3.2 Å deep: 400.43", "N bonded to 3 Si, 3.0 Å deep: 401.13"], "structure": {"about": "In Å, with z along the outward normal. The atoms with lines are numbered, and the rest of the species and the slab's nearest atoms follow.", "cell_ang": [[10.728, 0.0, 0.0], [0.593, 10.854, 0.0], [0.0, 0.0, 23.0]], "atoms": ["Si1 0.00 0.00 0.00", "C2 -0.21 -1.53 1.06", "N3 0.53 -0.54 -1.56", "Si4 -1.93 -0.66 -3.54", "C -1.67 0.88 -0.09", "H -1.84 1.34 -1.07", "H -1.76 1.65 0.68", "H -2.48 0.17 0.06", "C 1.30 1.12 0.75", "H 1.65 1.83 0.00", "H 2.16 0.53 1.07", "H 0.93 1.68 1.62", "H 0.73 -2.09 1.13", "H -0.52 -1.27 2.07", "H -0.96 -2.19 0.63", "H 0.66 -1.54 -1.63", "H -1.90 -1.03 -2.11", "N -3.58 -0.26 -3.78", "Si 0.64 0.22 -3.09", "N -0.82 0.58 -3.97", "N -1.30 -2.03 -4.39", "H -1.00 3.22 -0.89", "H 0.55 3.68 -0.64", "N 1.37 -1.09 -4.06", "N 1.32 1.82 -2.82", "Si -4.57 -1.63 -3.60", "N -0.22 3.71 -1.30", "H -0.16 7.61 -2.04", "Si -3.97 1.20 -4.63", "Si -2.37 -3.35 -4.70", "Si 0.28 -2.01 -5.04", "N -3.70 -3.08 -3.65", "N -2.67 1.29 -5.77", "H -4.58 1.56 -2.45", "Si -1.25 1.94 -5.09", "H -3.21 4.18 -1.73", "H -4.94 -1.42 -1.30", "H 0.29 6.15 -1.41", "Si 0.24 3.21 -2.90"]}, "run_times": ["the ground state of a slab in VASP, in PBEsol and then r²SCAN and then HSE06, with its answer to a field (119 atoms): 811 s on 16 vCPUs (Intel Xeon).", "a core hole of a slab in VASP, in PBEsol and then r²SCAN and then HSE06, 4 runs (119 atoms): 252 to 497 s each on 16 vCPUs (AMD EPYC, Intel Xeon)."]}